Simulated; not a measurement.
{"formula": "Bi3AuO7", "space_group": "C222_1", "property": "Bader charges", "method": {"name": "r²SCAN, with Bader's analysis of the density", "program": "our DFT code", "known_error": "In our tests on over 100 crystals, our DFT code's and VASP's mean charges of an element differed by 0.01 e in the median, and by about 0.3 e at most, in perchlorates, where our DFT code's match a calculation with all the electrons."}, "notes": ["Sites are numbered by element in the order of the structure's list, and are given only where an element's atoms differ by 0.05 e or more.", "A Bader charge is not an oxidation state: in a salt it's usually smaller, and in an alloy it also counts how the atoms share the space.", "Our own script averages the atoms' charges, and gives any maximum of the density on a bond between two like atoms of a non-metal or metalloid to those atoms.", "Electrons between the atoms, as in an electride, count as an atom's unless the density has a maximum there.", "The values leave out spin–orbit coupling."], "caution": "The crystal's structure or ground state is in some doubt; see the notes after the results.", "values": {"mean_charges_e": {"Bi": 2.01, "Au": 1.63, "O": -1.09}, "charges_of_unlike_sites_e": {"Bi1": 1.96, "Bi2": 2.04, "O1": -1.26, "O2": -0.9, "O3": -1.27, "O4": -1.04, "O5": -1.07}, "mean_basin_volumes_Å3": {"Bi": 17.5, "Au": 13.1, "O": 13.5}}, "structure": {"cell": {"a": 7.748, "b": 10.777, "c": 7.649}, "sites": [["Bi", "4a", 0.0244, 0, 0], ["Bi", "8c", 0.2355, 0.2622, 0.7549], ["Au", "4a", 0.498, 0, 0], ["O", "4b", 0, 0.1332, 0.25], ["O", "4b", 0, 0.569, 0.25], ["O", "4b", 0, 0.8616, 0.25], ["O", "8c", 0.1856, 0.3726, 0.035], ["O", "8c", 0.202, 0.3795, 0.4679]], "relaxed_in": "r²SCAN", "starting_structure": "a calculated one from the Alexandria database"}, "ground_state": {"method": "r²SCAN", "program": "our DFT code", "energy_above_hull_meV_per_atom": 115, "magnetic_order": "none"}, "notes_on_the_results": {"notes": ["The remaining notes are on the crystal's structure and ground state.", "The ground state's bands, in r²SCAN, touch or overlap only slightly, and that functional can close a real gap.", "Spin–orbit coupling takes the ground state's density of states at the Fermi level from 0.15 to 0.12 per eV per atom."]}, "run_times": {"this_property": ["Our DFT code, r²SCAN single point with Bader charges (22 atoms, 300 k-points): 25 s on 16 vCPUs (AMD EPYC)."]}}